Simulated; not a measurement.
{"fragment": "HF", "formula": "HF", "covered_by": "O*, 14 in the cell, or 13.8 a nm²", "face": "Ru(0001)", "about": "Part of a network of reactions for the thermal atomic layer deposition of Ru on itself. The slab was cut from the crystal at rev-vdW-DF2's lattice (a = 2.711, c = 4.276 Å), and is 6.4 Å thick, with its lowest 50% of atoms held. In rev-vdW-DF2's tests of this slab with Cl, CO and an adatom, a finer k-mesh than the energies' moved an energy of adsorption by up to 0.01 eV (0.5%), a wider cell (where the site was the same) by 0.01 eV (0.6%), and more held layers by 0.07 eV (3.3%), where the percentages are of those energies' mean size.", "method": "Plane-wave PAW DFT in our DFT code. rev-vdW-DF2 made the structures and vibrations, from starts that learned potentials proposed, and r²SCAN+rVV10, optB88-vdW and RPBE are single points on those structures. optB88-vdW is close kin to rev-vdW-DF2, so their agreement shows little. RPBE has no dispersion, so it binds large fragments too weakly, to the slab and to each other. A star marks what is adsorbed. Energies are electronic, with no zero-point energy unless they say so. PET-MAD ran with D3 dispersion. The slab is Ru64, with its lowest 32 atoms held, in a cell of 1.02 nm² by 22.5 Å, with a dipole correction. Its k-mesh is 2×2 shifted for structures and 3×3 shifted for energies, which are extrapolated from a Gaussian smearing of 0.2 eV. Each energy had a search for lower electronic states. rev-vdW-DF2's also tested for a magnet, and the other methods have spin only where it found one. In a bond or a structure the slab's atoms are marked (s) and the layer's (l), and z is from the slab's highest atom under the layer alone. Atoms count as bonded within 1.22 times the sum of their covalent radii plus 0.1 Å, and hollows of different stacking aren't told apart. Wavenumbers are with the slab held still, so by the reduced mass the stretch of a bond to one of its atoms is too low, by up to about half where that atom is much the lighter. The layer is held still too, so the stretch of a heavy atom's bond to one of its light atoms can be several times too low. The layer's copies are spectators, and whatever the equation names is added to them. Every structure has that same count, which stay whole on the slab but are arranged anew, and its energy is taken against the layer alone, as its own search arranged it, which needn't be the lowest way. What is added can squeeze the spectators into the rest of a small cell, which can cost more than on a wide face at this coverage. Only a metal atom that is added, bare or in a complex, may bond to spectators, and not if one of its ligands is their like. Any other bond to one counts as another species, and so as another step. Whether such a layer would form, or last at a process's temperature, isn't tested here.", "the_layer_alone_in_rev-vdW-DF2": {"copies_by_their_bonds": {"O to 3 Ru": 14}}, "known_errors": ["Against 9 binding energies of H, O and small molecules on Ru, Rh and Ir, derived from measurements, the mean absolute error was 0.33 eV (29% of the mean size) in rev-vdW-DF2, 0.49 (43%) in r²SCAN+rVV10, 0.33 (29%) in optB88-vdW and 0.29 (25%) in RPBE. In rev-vdW-DF2, all of them were too strong. RPBE's error is mostly that of NH₃ and two alkanes, which it binds too weakly or not at all. In rev-vdW-DF2, 7 differences between them of over 0.2 eV (0.61 on average) were 25% off, and 100% had the right sign. So rev-vdW-DF2 missed our pass mark (0.2 eV and 25%, with differences under 50% off and 85% right in sign). Trends between faces are barely tested. No measured case had a halogen, a precursor or a large ligand, or was on Mo or a compound.", "That check is of clean faces. Among spectators only two values were checked, water's binding among O on Ru and CO's barrier to burning among O on Rh (with 0.44 of a layer, against the measured 0.5), and the mean absolute error was 0.18 eV (20% of the mean size) in rev-vdW-DF2, 0.33 (37%) in r²SCAN+rVV10, 0.18 (21%) in optB88-vdW and 0.27 (30%) in RPBE. These are too few for a pass.", "A lower arrangement may exist. A fragment that is no step's reactant has seldom had such a start.", "Of 161 random states and tops on covered faces, a search twice as long from another seed found one lower by over 0.1 eV for 29 (18%), by 1.12 eV at most, and only a higher one for 25. It found one for 1 of the 2 that had none.", "In 14 random cases with no spin in the narrower cells, VASP's r²SCAN+rVV10 gave the saddles' heights over their two ends within 0.008 eV of this program's on average (1.0% of their mean size), and 0.04 eV at worst."], "search": "The learned potential PET-MAD relaxed 72 starts, and then 32 changes to the lowest. Another learned potential relaxed the lowest again. DFT relaxed 3 of the proposed structures.", "reaction": "HF(g) → HF*", "its_energy_eV": {"covered": {"rev-vdW-DF2": -0.21, "r²SCAN+rVV10": -0.27, "optB88-vdW": -0.25, "RPBE": -0.01, "range": "0.26 eV, 141% of their mean size (0.06 eV without RPBE)", "signs": "too near zero to tell"}, "clean": {"rev-vdW-DF2": -0.22, "r²SCAN+rVV10": -0.33, "optB88-vdW": -0.23, "RPBE": 0.04}}, "rise_from_the_clean_face_eV": {"rev-vdW-DF2": 0.0, "r²SCAN+rVV10": 0.06, "optB88-vdW": -0.02, "RPBE": -0.05, "range": "0.11 eV, of values near zero (0.08 eV without RPBE)", "signs": "differ, but only by RPBE's"}, "in_rev-vdW-DF2": {"bonded": "it lies clear of the slab", "bonded_on_the_clean_face": "no bond to the slab", "bonds_to_the_slab_Å": "none, and the nearest contact is 3.21 Å", "own_bonds_Å": {"F1–H2": 0.94}, "bader_charge_e": -0.02, "bader_charges_e": {"F1": -0.71, "H2": 0.7}, "work_function_eV": {"the_layer_alone": 6.62, "with_it": 6.99}, "wavenumbers_cm-1": "35 46 127 477 489 3677", "to_the_nearest_spectators_Å": ["H2–O(l) 1.83", "F1–O(l) 3.21", "F1–O(l) 3.21"], "structure_Å": "F1 0.00 0.00 3.32; H2 0.00 -0.83 2.87; O(l) 0.00 -1.84 1.35; O(l) -1.32 2.02 1.19; O(l) 1.32 2.02 1.19"}, "run_times": ["a search for a fragment's layers with the learned potential PET-MAD (82 atoms): 707 s on 16 vCPUs (AMD EPYC).", "anneals by molecular dynamics, and relaxations with a learned potential, and not DFT (78 atoms): 85 s on one shared H100.", "relaxations with a learned potential, and not DFT, 2 runs (78 to 80 atoms): 1 s each on one shared H100.", "rev-vdW-DF2 relaxation of a slab in our DFT code, 6 runs (78 to 80 atoms): 42 to 399 s each on 16 vCPUs (AMD EPYC, Intel Xeon).", "rev-vdW-DF2 single point on a slab in our DFT code, with a search for lower electronic states, 3 runs (78 to 80 atoms): 23 to 332 s each on 16 vCPUs (AMD EPYC).", "a search for a fragment's poses with the learned potential PET-MAD (66 atoms): 107 s on 16 vCPUs (AMD EPYC).", "a search for a fragment's poses among spectators with the learned potential PET-MAD (80 atoms): 326 s on 16 vCPUs (Intel Xeon).", "r²SCAN+rVV10 single point on a slab in our DFT code, with a search for lower electronic states, 2 runs (78 to 80 atoms): 111 to 149 s each on 16 vCPUs (AMD EPYC).", "optB88-vdW single point on a slab in our DFT code, with a search for lower electronic states, 2 runs (78 to 80 atoms): 42 to 153 s each on 16 vCPUs (AMD EPYC, Intel Xeon).", "RPBE single point on a slab in our DFT code, with a search for lower electronic states, 2 runs (78 to 80 atoms): 42 to 44 s each on 16 vCPUs (AMD EPYC).", "rev-vdW-DF2 force constants of an adsorbate by finite differences in our DFT code (80 atoms): 703 s on 16 vCPUs (Intel Xeon)."]}